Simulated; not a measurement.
{"formula": "SrAlF5", "space_group": "P2_12_12_1", "property": "band gap", "method": {"name": "HSE06, without phonons or spin–orbit coupling, but for the values that name the coupling", "program": "dft"}, "structure": {"cell": {"a": 4.859, "b": 5.343, "c": 13.197}, "sites": [["Sr", "4a", 0.237, 0.1539, 0.3439], ["Al", "4a", 0.1925, 0.147, 0.0884], ["F", "4a", 0.036, 0.8468, 0.4916], ["F", "4a", 0.0565, 0.8799, 0.027], ["F", "4a", 0.0779, 0.6448, 0.3181], ["F", "4a", 0.1099, 0.0419, 0.6724], ["F", "4a", 0.1829, 0.5766, 0.646]], "relaxed_in": "r²SCAN", "starting_structure": "a guess, made by putting other elements into another crystal's structure, and relaxing or resizing it with learned potentials"}, "values": {"band_gap_eV": 9.82, "gap_type": "direct", "valence_top_at": "Γ", "conduction_bottom_at": "Γ", "least_direct_gap_eV": 9.82, "band_gap_with_spin_orbit_eV": 9.82}, "ground_state": {"method": "r²SCAN", "program": "dft", "energy_above_hull_meV_per_atom": 10, "band_gap_eV": 8.47, "magnetic_order": "none"}, "notes_on_the_results": {"notes": ["Spin–orbit coupling doesn't change the gap in r²SCAN on this structure, and so is taken not to change HSE06's.", "The remaining notes are on the crystal's structure and ground state.", "The crystal lies 10 meV per atom above another structure of this formula, a measured one (COD 1545625) in space group P2_1/c."], "on_the_method": {"known_error": "In our tests on 19 halides to which it gave over 6 eV, HSE06 was 2 eV narrower than the measured gap on average."}}, "run_times": {"this_property": ["HSE06 single point with band energies (28 atoms, 18 k-points, bands at 6 k-points): 32 s on 16 vCPUs (AMD EPYC).", "r²SCAN+SOC single point with band energies (28 atoms, 32 k-points, with a search for the band edges over many further k-points): 97 s on 16 vCPUs (AMD EPYC).", "Together these used 34 vCPU-minutes.", "Of these, the runs added for a study of the band edges with spin–orbit coupling (methods run: r²SCAN+SOC) used 26 vCPU-minutes.", "A calculation may also rest on runs that weren't added for it."]}}